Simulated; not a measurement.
{"property": "adsorption energy", "adsorbate": "HfCp2Me2", "adsorbate_name": "bis(cyclopentadienyl)dimethylhafnium", "adsorbate_formula": "C12H16Hf", "surface": "TiN(111), with a full layer of O in the places of the next N, and H on one O in three", "series": ["Adsorption of compounds of Hf on TiN(111), with a full layer of O in the places of the next N, and H on one O in three, changing the ligands", "Adsorption of HfCp2Me2 on the metals, nitrides and oxides that meet in selective deposition, changing the surface", "Adsorption of HfCp2Me2 on TiN(111), changing how the surface is ended"], "definition": "The energy of the slab with one adsorbate, less those of the relaxed clean slab and the free adsorbate, so that a negative one means binding. It has no zero-point, thermal or spin–orbit term.", "method": "Plane-wave PAW DFT, with a dipole correction and Gaussian smearing of 0.2 eV, extrapolated to none. r²SCAN+rVV10 relaxed the slabs at a cutoff of 570 eV with a shifted 2×2 mesh, and their energies are single points with a shifted 3×3 mesh. rev-vdW-DF2 and vdW-DF2 each relaxed the lowest structure and its references again, with no search of its own (so a looser form may be lower in it) and with the slab scaled to its own lattice, at 510 eV (570 for vdW-DF2). The free adsorbate is in a box, at Γ with 0.01 eV of smearing, relaxed from a conformer that the learned potential OrbMol chose. The DFT code's cutoffs are the middle of a smooth edge, and its single points have its search for lower electronic states. The slab's runs have no spin.", "slab": "The slab was cut from the bulk crystal, with 7 atomic layers, of which 4 are Ti. The lowest 3 are held at the bulk's places. A held layer of O covers its back. Its cell has 48 Ti, 36 N, 24 O and 4 H, and one adsorbate on one side, which is 1.08 per nm².", "search": "The learned potential PET-MAD with D3 and another learned potential proposed poses from 240 starts and 48 further moves. DFT took a few steps in 14 trials, and went on to relax 4. The search was for the whole molecule, and didn't look for its reactions, whose products may lie much lower. A further search with PET-MAD, from 80 more starts, let the molecule's ligands slip on its metal, and DFT's trials include its best whole poses. Starts were put in contact, so a barrier may lie between the gas and a structure here.", "known_errors": "This sort of face wasn't checked against measurements. On others r²SCAN+rVV10 mostly bound small adsorbates too strongly, with mean errors of 23% for atoms, radicals and CO on bare metals, 31% for other molecules there and 41% on bare conducting compounds. Against the RPA on its own structures, on Cu, Ru, Mo and TiN, r²SCAN+rVV10 bound molecules more strongly by 0.42 eV on average (44%, in 38 cases), and atoms and radicals by 0.45 eV (12%, in 17). rev-vdW-DF2 did so by 21% and 13%. In 70 random cases, two searches that were at least as thorough as this one differed by over 0.05 eV in five (by up to 1.2 eV, or about 50%), and in a sixth only one of them found a minimum with the molecule whole. So a lower structure is missed in a few per cent or more. In 25 cases, 1.3 to 2 times the area moved the energy by 0.02 eV on average (1%), and 0.19 at most. On ten metallic faces two more held layers moved CO's and O's energies by 0.06 eV on average (2%), and by 0.13 at most.", "notes": ["The full, ordered layer is an idealised ending."], "adsorption_energy_eV": {"r²SCAN+rVV10": -1.02, "rev-vdW-DF2": -0.86, "vdW-DF2": -0.82}, "agreement": "The 3 functionals agree on the sign. They span 0.20 eV, or 20% of r²SCAN+rVV10's value.", "log10_of_the_desorption_rate_per_s": {"about": "Only an estimate, which takes the binding energy for the barrier. Its prefactor of 1e16 per second is assumed, and could be off by two or three powers of ten. Each 0.1 eV of error in the energy is about another, and r²SCAN+rVV10 mostly binds too strongly, so the true rate is probably higher, and may lie outside the range. A reaction may come first.", "150 °C": {"r²SCAN+rVV10": 4, "range_over_the_functionals": [4, 6]}, "300 °C": {"r²SCAN+rVV10": 7, "range_over_the_functionals": [7, 9]}}, "in_r²SCAN+rVV10": {"geometry": {"about": "A bond here is a distance within 0.4 Å of the sum of two covalent radii, or 0.3 Å with H.", "binding": "No atom of it is within bonding distance of the surface, and it has no ordinary hydrogen bond.", "pair_that_comes_nearest_to_a_bond_ang": {"adsorbate C to surface H": 2.22}, "height_of_its_lowest_C_over_the_outermost_O_ang": 2.92, "its_most_changed_bonds_free_and_adsorbed_ang": {"Hf–C": [[2.493, 2.476], [2.496, 2.482], [2.525, 2.512], [2.525, 2.513]]}, "largest_move_in_the_slab_but_for_H_ang": {"O": 0.03}, "shortest_distance_to_its_periodic_images_ang": 4.46}, "parts_of_the_energy_eV": {"straining_the_slab": 0.03, "straining_the_adsorbate": 0.07, "between_its_periodic_images_without_the_slab": -0.02, "joining_the_two_in_those_shapes": -1.1}, "rVV10's_term_within_the_whole_eV": -0.62, "bader_charges_e": {"net_on_the_adsorbate's_atoms": 0.05}, "dipole_of_the_free_adsorbate_debye": 1.79, "work_function_clean_and_covered_eV": [3.53, 3.52], "other_relaxed_structures": [{"binding": "No atom of it is within bonding distance of the surface, and it has no ordinary hydrogen bond.", "energy_from_the_same_zero_eV": -0.96}], "structure": {"about": "In Å, from the slab's nearest atom, with z along the outward normal.", "cell_ang": [[10.347, 0.0, 0.0], [-5.174, 8.961, 0.0], [0.0, 0.0, 31.0]], "adsorbate": ["Hf 0.08 -2.94 3.19", "C -2.06 -3.17 1.89", "C -1.43 -4.44 1.92", "C -1.45 -4.90 3.26", "C -2.09 -3.92 4.05", "C -2.45 -2.85 3.20", "H -2.17 -2.53 1.02", "H -0.98 -4.96 1.08", "H -1.07 -5.84 3.62", "H -2.25 -3.96 5.12", "H -2.93 -1.93 3.51", "C 1.79 -4.73 3.47", "C 1.73 -4.43 2.08", "C 2.23 -3.11 1.90", "C 2.60 -2.61 3.17", "C 2.34 -3.61 4.13", "H 1.50 -5.66 3.93", "H 1.33 -5.08 1.32", "H 2.28 -2.56 0.97", "H 2.98 -1.62 3.37", "H 2.49 -3.52 5.20", "C 0.01 -2.01 5.22", "H -0.91 -1.43 5.34", "H 0.85 -1.33 5.36", "H 0.03 -2.73 6.05", "C 0.04 -1.06 1.95", "H 0.06 -1.50 0.94", "H 0.92 -0.42 2.07", "H -0.88 -0.48 2.06"], "nearest_atoms_of_the_slab": ["H 0.00 0.00 0.00", "H 2.71 -4.44 -0.01", "H -2.68 -4.44 -0.01", "O 2.58 -1.44 -1.07", "O -2.59 -1.43 -1.06", "O 0.00 -2.92 -1.06", "O 0.00 0.07 -0.97", "O 0.00 -5.91 -1.05", "O -2.61 -4.42 -0.97", "O 2.61 -4.42 -0.97", "Ti 0.90 -1.49 -2.10", "Ti -1.68 -2.86 -2.09", "Ti 3.49 -2.85 -2.10", "Ti -1.69 -5.98 -2.09", "Ti 0.78 -4.41 -2.09", "O 2.58 -7.40 -1.07", "O 5.17 -2.93 -1.07", "O -2.59 -7.41 -1.07", "Ti -1.80 0.07 -2.09", "Ti -4.27 -1.50 -2.09"]}}, "as_the_other_functionals_relaxed_it": {"rev-vdW-DF2": {"lattice_longer_by_percent": 0.1, "distance_from_its_H_to_H_ang": 1.78}, "vdW-DF2": {"lattice_longer_by_percent": 2.5, "distance_from_its_H_to_H_ang": 1.84}}, "orbital_levels_from_the_vacuum_eV": {"about": "An empty level within 1.2 eV of the vacuum is left out.", "r²SCAN+rVV10": {"free_adsorbate": {"highest_filled": -5.95, "lowest_empty": -1.53}}}, "runs_below": "They are those on the slab with its adsorbate, and any that ran out of memory. The references' had like inputs, and are left out with their warnings. The first steps were stopped after six on purpose, which the DFT code can call a failure.", "run_times": ["relaxations with a learned potential, and not DFT (141 atoms): 63 s on one shared H100.", "search for poses with the learned potential PET-MAD-S 1.6.0 and D3, 2 runs (141 atoms): 1,770 to 2,834 s each on 16 vCPUs (AMD EPYC).", "r²SCAN+rVV10 first steps from several poses in the DFT code, 4 runs (141 atoms): 702 to 3,775 s each on 8 vCPUs (AMD EPYC, Intel Xeon).", "r²SCAN+rVV10 relaxation, 6 runs (141 atoms): 272 to 1,313 s each on 8 vCPUs (AMD EPYC, Intel Xeon).", "run in the DFT code that needed more memory, 2 runs: 444 to 1,069 s each on 8 vCPUs (AMD EPYC).", "r²SCAN+rVV10 single point (141 atoms): 400 s on 16 vCPUs (AMD EPYC).", "r²SCAN+rVV10 single point, 2 runs (141 atoms): 763 to 917 s each on 8 vCPUs (AMD EPYC, Intel Xeon).", "rev-vdW-DF2 relaxation (141 atoms): 370 s on 8 vCPUs (AMD EPYC).", "rev-vdW-DF2 single point (141 atoms): 158 s on 8 vCPUs (AMD EPYC).", "vdW-DF2 relaxation (141 atoms): 663 s on 8 vCPUs (AMD EPYC).", "vdW-DF2 single point (141 atoms): 112 s on 16 vCPUs (AMD EPYC)."]}